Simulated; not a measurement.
{"series": "BHF*, on the clean faces of conductors", "what_changes": "the face", "about": "These values are gathered from the members' own records, and the series may have further members that aren't given here. A pair of members is compared in the methods that have both. The methods disagree on it if two put it in opposite orders, each by more than any stated margin, and it's otherwise too close to tell if one is within that margin. Signs are counted likewise. A percentage is null where the mean size is within the margin. Agreement between methods doesn't show that they're right.", "quantities": [{"quantity": "the energy of BH3(g) + HF(g) → BHF* + 1.5 H2(g), in eV", "methods_and_checks": ["Plane-wave PAW DFT. rev-vdW-DF2 made the structures and vibrations, from starts that learned potentials proposed, and r²SCAN+rVV10, optB88-vdW and RPBE are single points on those structures. optB88-vdW is close kin to rev-vdW-DF2, so their agreement shows little, and RPBE has no dispersion, so it binds large fragments too weakly. A star marks what is adsorbed. Each fragment is alone in its cell on a clean face, where a film that grows is crowded and rough. Energies are electronic, with no zero-point energy unless they say so. Against 9 binding energies of H, O and small molecules on Ru, Rh and Ir, derived from measurements, the mean absolute error was 0.33 eV (29% of the mean size) in rev-vdW-DF2, 0.49 (43%) in r²SCAN+rVV10, 0.33 (29%) in optB88-vdW and 0.29 (25%) in RPBE. In rev-vdW-DF2, all of them were too strong. RPBE's error is mostly that of NH₃ and two alkanes, which it binds too weakly or not at all. In rev-vdW-DF2, 7 differences between them of over 0.2 eV (0.61 on average) were 25% off, and 100% had the right sign. So rev-vdW-DF2 missed our pass mark (0.2 eV and 25%, with differences under 50% off and 85% right in sign). Trends between faces are barely tested. No measured case had a halogen, a precursor or a large ligand, or was on Mo or a compound."], "members": [{"member": "Ir(100)", "note": "In DFT 1 of its 3 starts didn't stay whole, and the lowest of those became BF* + H*, so this minimum may be a high and short-lived one, whose energy is no guide to how strongly the face binds it.", "rev-vdW-DF2": -2.6, "r²SCAN+rVV10": -2.79, "optB88-vdW": -2.57, "RPBE": -2.05}, {"member": "Ir(111)", "rev-vdW-DF2": -2.44, "r²SCAN+rVV10": -2.6, "optB88-vdW": -2.46, "RPBE": -1.93}, {"member": "Ir(211)", "note": "In DFT 2 of its 5 starts didn't stay whole, and the lowest of those became BF* + H*, so this minimum may be a high and short-lived one, whose energy is no guide to how strongly the face binds it.", "rev-vdW-DF2": -2.72, "r²SCAN+rVV10": -2.9, "optB88-vdW": -2.7, "RPBE": -2.24}, {"member": "Mo(110)", "rev-vdW-DF2": -3.08, "r²SCAN+rVV10": -3.26, "optB88-vdW": -2.99, "RPBE": -2.59}, {"member": "Mo(111)", "rev-vdW-DF2": -2.96, "r²SCAN+rVV10": -3.21, "optB88-vdW": -2.84, "RPBE": -2.37}, {"member": "Mo(321)", "rev-vdW-DF2": -3.18, "r²SCAN+rVV10": -3.43, "optB88-vdW": -3.06, "RPBE": -2.57}, {"member": "Pt(111)", "rev-vdW-DF2": -2.58, "r²SCAN+rVV10": -2.75, "optB88-vdW": -2.6, "RPBE": -2.07}, {"member": "Rh(100)", "note": "In DFT 3 of its 4 starts didn't stay whole, and the lowest of those became BF* + H*, so this minimum may be a high and short-lived one, whose energy is no guide to how strongly the face binds it.", "rev-vdW-DF2": -2.42, "r²SCAN+rVV10": -2.6, "optB88-vdW": -2.4, "RPBE": -1.86}, {"member": "Rh(111)", "note": "In DFT 3 of its 4 starts didn't stay whole, and the lowest of those became BF* + H*, so this minimum may be a high and short-lived one, whose energy is no guide to how strongly the face binds it.", "rev-vdW-DF2": -2.21, "r²SCAN+rVV10": -2.36, "optB88-vdW": -2.23, "RPBE": -1.69}, {"member": "Rh(211)", "note": "In DFT 2 of its 3 starts didn't stay whole, and the lowest of those became BF* + H*, so this minimum may be a high and short-lived one, whose energy is no guide to how strongly the face binds it.", "rev-vdW-DF2": -2.44, "r²SCAN+rVV10": -2.58, "optB88-vdW": -2.44, "RPBE": -1.96}, {"member": "W(110)", "rev-vdW-DF2": -3.27, "r²SCAN+rVV10": -3.55, "optB88-vdW": -3.16, "RPBE": -2.81}], "agreement": {"margin": 0.05, "all methods but RPBE": {"on_each_member's_sign": {"agree": 11, "disagree": 0}, "on_each_pair's_order": {"agree": 50, "disagree": 0, "too_close_to_tell": 5}}, "all methods": {"on_each_member's_sign": {"agree": 11, "disagree": 0}, "on_each_pair's_order": {"agree": 49, "disagree": 0, "too_close_to_tell": 6}}, "r²SCAN+rVV10 against rev-vdW-DF2": {"on_each_member's_sign": {"agree": 11, "disagree": 0}, "on_each_pair's_order": {"agree": 50, "disagree": 0, "too_close_to_tell": 5}, "mean_difference": -0.194, "mean_absolute_difference_as_percent_of_the_mean_size": 7.1, "mean_absolute_difference_in_changes_between_members_as_percent_of_their_mean_size": 12.3}, "optB88-vdW against rev-vdW-DF2": {"on_each_member's_sign": {"agree": 11, "disagree": 0}, "on_each_pair's_order": {"agree": 51, "disagree": 0, "too_close_to_tell": 4}, "mean_difference": 0.0409, "mean_absolute_difference_as_percent_of_the_mean_size": 1.9, "mean_absolute_difference_in_changes_between_members_as_percent_of_their_mean_size": 16.1}, "RPBE against rev-vdW-DF2": {"on_each_member's_sign": {"agree": 11, "disagree": 0}, "on_each_pair's_order": {"agree": 50, "disagree": 0, "too_close_to_tell": 5}, "mean_difference": 0.524, "mean_absolute_difference_as_percent_of_the_mean_size": 19.3, "mean_absolute_difference_in_changes_between_members_as_percent_of_their_mean_size": 13.6}}}]}